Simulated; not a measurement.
{"material": "amorphous Bi₆₃Pb₃₇ oxide", "nominal_atomic_percent": {"Bi": 27.21, "O": 56.8, "Pb": 15.98}, "how_its_cells_were_made": "The learned potential PET-MAD-S 1.6 cooled 6 melts of about 100 atoms (starting temperature 3700 to 4500 K) at 81 to 98 K/ps, with its pressure corrected to DFT's, to 45% of their starting temperature, and then to 300 K in a few ps. VASP, in r²SCAN+rVV10 without spin, then relaxed each glass's atoms and volume at 0 K. Springs kept the hot anions from pairing. So fast a quench leaves more disorder than a real glass has, and the composition may really crystallise or unmix.", "cell": "Number 4 of 6. One cell's values scatter about the glass's.", "atoms_in_the_cell": {"Bi": 28, "O": 58, "Pb": 16}, "structure": {"method": "A learned potential's quench, last relaxed in r²SCAN+rVV10 by our DFT code.", "cubic_cell_side_angstrom": 12.618, "positions_angstrom": {"Bi": [[3.86, 9.45, 11.02], [10.55, 3.59, 6.64], [10.92, 11.78, 8.55], [5.02, 3.79, 6.77], [5.32, 2.82, 10.16], [7.71, 0.29, 1.3], [12.54, 8.86, 4.3], [7.2, 9.31, 12.51], [10.55, 12.14, 4.86], [7.77, 1.81, 7.58], [9.59, 9.22, 6.58], [7.26, 2.55, 4.08], [7.65, 12.11, 10.46], [11.94, 5.55, 4.16], [0.94, 12.45, 10.89], [0.96, 9.73, 0.6], [3.57, 8.65, 5.56], [11.12, 5.32, 11.61], [4.16, 12.41, 8.73], [10.9, 2.33, 10.0], [2.27, 6.55, 2.22], [4.36, 0.71, 4.98], [1.83, 3.19, 4.19], [4.71, 3.58, 1.9], [0.86, 0.6, 1.74], [1.25, 3.34, 8.55], [1.5, 9.9, 8.19], [1.61, 3.35, 12.52]], "O": [[9.75, 5.47, 7.37], [10.2, 6.92, 12.51], [9.3, 10.97, 3.67], [9.31, 2.92, 8.72], [6.96, 6.65, 8.12], [11.27, 10.3, 5.9], [1.55, 5.39, 8.85], [11.34, 7.35, 5.12], [6.48, 0.93, 9.2], [2.11, 10.84, 11.77], [2.66, 3.09, 2.27], [9.79, 0.5, 1.25], [12.55, 2.39, 0.82], [3.48, 7.89, 3.35], [5.96, 2.01, 6.16], [8.18, 3.53, 6.11], [8.61, 11.1, 6.45], [2.12, 11.75, 9.06], [4.79, 2.52, 0.15], [4.96, 11.01, 10.03], [3.69, 10.42, 4.43], [8.19, 8.52, 1.45], [3.32, 10.1, 7.21], [8.28, 0.82, 4.49], [12.07, 7.03, 10.34], [3.99, 3.01, 8.41], [7.18, 5.41, 0.8], [7.87, 2.43, 1.8], [11.89, 11.92, 3.26], [11.77, 3.94, 8.63], [1.88, 10.72, 2.26], [8.36, 11.08, 12.54], [5.56, 1.29, 3.4], [1.48, 8.47, 5.72], [2.19, 1.02, 0.12], [11.97, 1.11, 8.7], [3.83, 1.02, 10.42], [12.53, 11.91, 0.34], [0.39, 7.49, 2.76], [12.42, 4.74, 6.08], [2.58, 0.68, 3.84], [8.19, 8.56, 10.8], [10.1, 9.44, 8.58], [3.99, 5.24, 0.87], [5.27, 8.13, 9.93], [10.03, 4.69, 4.63], [0.37, 5.25, 12.55], [12.15, 10.97, 10.03], [7.3, 0.93, 11.93], [9.96, 4.04, 0.54], [2.36, 8.69, 9.69], [6.68, 3.56, 8.38], [3.59, 2.78, 5.31], [5.26, 5.14, 10.55], [2.67, 8.46, 0.69], [2.03, 5.26, 4.09], [9.57, 0.2, 9.85], [0.85, 2.86, 10.54]], "Pb": [[4.27, 0.37, 12.54], [10.51, 11.01, 1.49], [7.89, 3.57, 12.44], [8.99, 6.5, 1.72], [7.36, 11.38, 4.63], [5.47, 6.41, 12.39], [4.01, 9.73, 2.23], [12.22, 6.37, 7.85], [10.59, 8.82, 10.91], [8.34, 5.75, 5.64], [1.61, 6.58, 10.81], [1.64, 11.46, 4.51], [10.53, 2.57, 2.05], [4.74, 6.37, 8.79], [8.25, 5.16, 9.19], [7.07, 8.81, 8.86]]}}, "density": {"method": "The volume that VASP's r²SCAN+rVV10 gave after the learned potential's quench.", "known_error": "It was 4% from the measured density (root mean square) in 45 oxide glasses and dense films.", "g_per_cm3": 8.34}, "thermal_conductivity": {"method": "Calculated by the harmonic theory of Allen and Feldman, in r²SCAN+rVV10 without spin, by our plane-wave PAW DFT code. That relaxed the cell's atoms again at its volume, to 0.003 eV/Å, and found its force constants by perturbation theory, at 500 eV and Γ. They were interpolated to 4×4×4 wavevectors, with the long-ranged forces of the Born charges. A mode's diffusivity sums its couplings to the others by the heat flux, and we gave that sum's delta function a Gaussian's standard deviation of 0.61 meV, which is four spacings of the lower half of the modes. The modes have Bose–Einstein statistics, and the structure is frozen at every temperature. Anharmonicity, the long free paths of sound waves, any electrons' heat and a film's interfaces are left out.", "known_error": "It usually reads low, and it failed its check on films. For about 55 bulk oxide glasses at room temperature, it gave a median 0.8 of the measured value, and 0.65 to 1.1 for eight in ten. About a quarter of those were measured as diffusivities, which we multiplied by our own heat capacities. For 19 oxide and nitride films the median was 0.8 too, but that range was 0.5 to 1.6, and it predicted the changes between one laboratory's films no better than assuming none. In–Zn and In–Ga–Zn oxides read 0.45 to 0.75, and no oxide of Hf or Zr could be checked. Other temperatures are nearly unchecked, and the cold values can be much lower still, as Si₃N₄'s was at 100 K.", "cautions": ["Some of these results are doubtful; see the notes after them."], "at_300_k_w_per_m_k": 0.358, "along_x_y_and_z_at_300_k_w_per_m_k": [0.356, 0.37, 0.349], "by_temperature_w_per_m_k": {"100 K": 0.212, "150 K": 0.27, "200 K": 0.311, "250 K": 0.339, "300 K": 0.358, "400 K": 0.381, "500 K": 0.393, "600 K": 0.4}, "notes_on_the_results": {"cautions": ["In this cell, the Bragg reflections are near or over our limit for a glass, so there may be some crystalline order."]}}, "dielectric_response": {"method": "Perturbation theory in r²SCAN+rVV10 by our DFT code, on a shifted 2×2×2 mesh, with the ions' part from the harmonic modes at Γ. One soft mode can dominate that part in a cell.", "known_error": "These weren't themselves checked against measurements. In 356 oxide cells both constants were a median 2% above those of a method in VASP, whose static constant erred by about 25% against measured oxides. That one was 1.6 to 1.8 times too high for five of nine films with much La or Zr, and only 0.4 to 0.6 of the four highest measured constants, those of Nb₂O₅, SrTa₂O₆, LaLuO₃ and a bismuth borate.", "electronic_dielectric_constant": 5.24, "static_dielectric_constant": 24.5, "mean_born_charges_e": {"Bi": 3.74, "O": -2.57, "Pb": 2.77}}, "run_times": ["r²SCAN+rVV10 relaxation, perturbation theory with a field and Allen–Feldman sums in our DFT code (102 atoms): 2,060 s on 16 vCPUs (AMD EPYC)."]}